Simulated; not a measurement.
{"formula": "CrP2O7", "space_group": "P2_1", "property": "pair of antisites", "of": {"defect": "O and P on each other's sites", "charge": 0}, "method": {"name": "r²SCAN+U (U = 1 eV on Cr) supercell, relaxed in a fixed cell", "program": "dft", "known_error": "It wasn't checked against measurement; in our tests larger cells changed it by up to 0.52 eV, and may change it by more where the two atoms aren't neighbours or leave their sites."}, "notes": ["Only the neutral defect was calculated, though in a crystal with a gap a charged one may cost less.", "An element's sites are numbered in the order in which the structure lists them.", "The remaining notes are on the crystal's structure and ground state.", "r²SCAN+U can choose the wrong magnetic order, or give one to a crystal that really has none."], "values": {"energy_to_exchange_two_nearby_atoms_eV": null}, "structure": {"cell": {"a": 4.726, "b": 7.891, "c": 6.898, "beta": 106.08}, "sites": [["Cr", "2a", 0.2224, 0, 0.229], ["P", "2a", 0.2313, 0.7371, 0.6081], ["P", "2a", 0.3862, 0.315, 0.0031], ["O", "2a", 0.0324, 0.1834, 0.3219], ["O", "2a", 0.1379, 0.8399, 0.4188], ["O", "2a", 0.1406, 0.4448, 0.9545], ["O", "2a", 0.2828, 0.1351, 0.0114], ["O", "2a", 0.4186, 0.8237, 0.1406], ["O", "2a", 0.4211, 0.8639, 0.7756], ["O", "2a", 0.4262, 0.5833, 0.5955]], "relaxed_in": "r²SCAN+U (U = 1 eV on Cr)", "starting_structure": "a calculated one from the Materials Project"}, "ground_state": {"method": "r²SCAN+U", "program": "dft", "energy_above_hull_meV_per_atom": 24, "magnetic_order": "ferromagnetic"}, "notes_on_the_results": {"notes": ["Its energy isn't settled. A pair that lies 0.46 eV above the cheapest fails a check. Of the 19 atoms over 5.1 Å away, it moves 2 by more than the 0.5 Å that is allowed. The largest such move is O's 0.92 Å, so the supercell may be too small for it, or the crystal unstable. It changes how the orbitals are filled over 5.1 Å away, so the supercell has left the crystal's state. In a supercell of 80 atoms that repeats every 10.0 Å, the calculation gave 7.17 eV for the exchange of O3–P2 (1.51 Å). A lone swap's energy in this crystal may be very different, so nothing here counts as a value. O7–P1 (1.54 Å), O6–P2 (1.59 Å), O1–P1 (1.52 Å), O1–P2 (3.28 Å), O4–P2 (1.51 Å), O7–P2 (3.57 Å) and O3–P2 (3.64 Å) don't count, since on relaxing one of the two atoms goes back to its own site, or to another site of its element, or a like atom takes the site that it left. But the exchange of O3–P2 (3.64 Å) then leaves another defect, with an atom of P 1.3 Å from the nearest P site. That takes only about 5.5 eV, on the relaxation's k-points and with no further check, so the crystal may disorder more easily than its swap suggests.", "The remaining notes are on the crystal's structure and ground state.", "In our tests on oxides of tetravalent or pentavalent Cr, so narrow a gap in r²SCAN with a U was typically a quarter of HSE06's. So it may be several times too narrow, though the only one that we could set against measurement was too wide."]}, "run_times": {"this_property": ["The learned potential PET-OMat, relaxations of a supercell with an antisite pair, 2 runs (80 atoms, 18 defect positions): 5.3 to 6.8 min each on 16 vCPUs (AMD EPYC).", "r²SCAN+U relaxation in a fixed cell, 30 runs (80 atoms, 12 k-points, spin-polarised): from 2.1 min (7 steps) to 24 min (47 steps) on 16 vCPUs (Intel Xeon), summing to 4.9 h.", "r²SCAN+U single point, 103 runs (spin-polarised): from 31 s (20 atoms, 160 k-points) to 5.6 min (80 atoms, 40 k-points) on 16 vCPUs (Intel Xeon), summing to 3.0 h.", "r²SCAN+U single point (20 atoms, 48 k-points, spin-polarised): 38 s on 4 vCPUs (Intel Xeon).", "Together these used 131 vCPU-hours.", "Its runs, timed or not, include those on the perfect crystal."]}}